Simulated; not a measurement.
{"formula": "MnCoAl2", "space_group": "I4/mmm", "property": "orbital make-up of the electronic states", "method": {"name": "r²SCAN, with Löwdin's projections of the states", "program": "our DFT code", "known_error": "In our tests on 61 crystals, our DFT code and VASP agreed within 0.05 eV on a centre and 1 point on a share nine times in ten, but another choice of orbitals often changes a share by 10 to 60% of itself, and typically moves a centre by 0.1 eV, or by 0.3 for an early metal's d and 0.7 for a metal's p."}, "notes": ["Our DFT code projects the states on free atoms' orbitals, made orthogonal by Löwdin's method, and our own script averages over energy, so counts and shares are approximate.", "A shell's centre is the mean energy of the middle 80% of its filled states, over all its element's atoms, and its marks are the means around their 10% and 90% points. Its count includes its share of the bonds, so a formally empty shell has one too.", "Energies are from the Fermi level, and states are counted down to −12 eV, or −17 for Al 3p. A shell may have gaps between its marks, so its centre is a mean and needn't be a level. Weight in a distant band can pull a mark far out, and the centre too.", "Densities of states are of both spins, and are converged to about 5%, except beside narrow peaks and in dips. Those at the Fermi level are averaged over about 0.1 eV, so beside a steep edge they take in its tail.", "The rest of the states lies in shells that aren't named, such as most elements' outer s, or in no orbital, as between the atoms. Most metals' empty p shells aren't projected on, so their neighbours' counts and shares take in part of that weight.", "The remaining notes are on the crystal's structure and ground state.", "r²SCAN puts the magnetic metals Cr, Fe and Co too low in energy beside many of their compounds, so one that has been made can seem unstable, most of all where that element is among its competing phases.", "r²SCAN can give a metal moments that are too large, or that the real one lacks, and can choose the wrong order."], "caution": "The crystal's structure or ground state is in some doubt; see the notes after the results.", "structure": {"cell": {"a": 3.939, "c": 6.465}, "sites": [["Mn", "2a", 0, 0, 0], ["Co", "2b", 0, 0, 0.5], ["Al", "4d", 0, 0.5, 0.25]], "relaxed_in": "r²SCAN", "starting_structure": "a calculated one from the Alexandria database"}, "values": {"filled_shells": {"Mn 3d": {"electrons_per_atom": 5.9, "centre_eV": -2.72, "lower_mark_eV": -4.7, "upper_mark_eV": -0.9}, "Co 3d": {"electrons_per_atom": 8.0, "centre_eV": -1.89, "lower_mark_eV": -3.7, "upper_mark_eV": -0.9}, "Al 3p": {"electrons_per_atom": 2.4, "centre_eV": -4.11, "lower_mark_eV": -8.0, "upper_mark_eV": -1.2}}, "states_at_the_fermi_level_per_eV_per_atom": 0.4, "mean_states_per_eV_per_atom_in_ranges_from_the_fermi_level": {"−1.5 to 0 eV": 0.78, "−0.3 to 0 eV": 0.4, "0 to 0.3 eV": 0.48, "0 to 1.5 eV": 0.55}, "shares_at_the_fermi_level_percent": {"Mn 3d": 44, "Co 3d": 34, "Al 3p": 15, "the rest": 6}, "states_at_the_fermi_level_per_eV_per_atom_of_its_element": {"Mn 3d": 0.71, "Co 3d": 0.55, "Al 3p": 0.12}}, "ground_state": {"method": "r²SCAN", "program": "our DFT code", "energy_above_hull_meV_per_atom": 80, "magnetic_order": "antiferromagnetic", "kind_of_order_is_decided_in_this_method": false}, "notes_on_the_results": {"notes": ["Within 1.5 eV of the Fermi level the density of states, per eV and atom and averaged over about 0.1 eV, is highest (1.49) at −1.25 eV. Within 1.5 eV of the Fermi level it is lowest (0.39) at −0.10 eV.", "The remaining notes are on the crystal's structure and ground state.", "The crystal's relaxation began in space group Fm-3m with 4 atoms in the primitive cell, and didn't keep that symmetry.", "Another structure of this formula, one from the Materials Project in space group P4/mmm, lies 59 meV per atom below the crystal.", "The magnetic order is undecided, since the lowest states are too close to rank with confidence.", "Against the structure on which the magnetic orders were first compared, the lowest one's relaxation strains the crystal by up to 9.2%."]}, "run_times": {"this_property": ["Our DFT code, r²SCAN single point with density of states (8 atoms, 486 k-points, 2,890-point k-mesh for the density of states, spin-polarised): 14 s on 16 vCPUs (AMD EPYC)."]}}